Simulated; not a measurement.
{"formula": "MnPd9Ag2", "space_group": "P4/mmm", "property": "electric field gradients and quadrupole couplings", "method": {"name": "r²SCAN", "program": "our DFT code", "known_error": "In our tests on 74 crystals, none a known magnet or with a U, 83 quadrupole couplings lay typically 10% from the measured ones, but small ones can be far off, and in four salts with nearly degenerate d orbitals Fe's Mössbauer splittings were mostly 1.6 to 3 times too large."}, "notes": ["The gradients are for atoms at rest. Vzz is the tensor's principal value of largest size. A coupling is the size of eQVzz/h, for the isotope's tabulated quadrupole moment Q (Stone, IAEA, INDC(NDS)-0833, 2021). A site's number counts its element's sites in the structure's order.", "The gradients are those of the magnetic state, whose order, uneven filling of the orbitals or slight distortion can give a site a gradient or an asymmetry that the structure's symmetry forbids. Where it makes a site's atoms differ, the largest is given. An NQR line leaves out the hyperfine field of that order, which would split it.", "The remaining notes are on the crystal's structure and ground state.", "r²SCAN can give a metal moments that are too large, or that the real one lacks, and can choose the wrong order."], "caution": "Some of these results are doubtful; see the notes after them.", "values": {"sites": {"Mn": {"Vzz_1e21_V_per_m2": -0.38, "asymmetry": 0.0, "Vzz_axis": "along c", "isotope": "55Mn", "quadrupole_coupling_size_MHz": 3.05, "highest_NQR_line_MHz": 0.914}, "Pd1": {"Vzz_1e21_V_per_m2": -1.77, "asymmetry": 0.0, "isotope": "105Pd", "quadrupole_coupling_size_MHz": 28.2, "highest_NQR_line_MHz": 8.46}, "Pd2": {"Vzz_1e21_V_per_m2": 1.83, "asymmetry": 0.6, "isotope": "105Pd", "quadrupole_coupling_size_MHz": 29.2, "highest_NQR_line_MHz": 8.24}, "Pd3": {"Vzz_1e21_V_per_m2": 1.85, "asymmetry": 0.0, "isotope": "105Pd", "quadrupole_coupling_size_MHz": 29.6, "highest_NQR_line_MHz": 8.88}, "Pd4": {"Vzz_1e21_V_per_m2": 0.63, "asymmetry": 0.93, "isotope": "105Pd", "quadrupole_coupling_size_MHz": 9.98, "highest_NQR_line_MHz": 2.67}, "Ag": {"Vzz_1e21_V_per_m2": 0.37, "asymmetry": 0.0}}}, "structure": {"cell": {"a": 3.936, "c": 11.813}, "sites": [["Mn", "1a", 0, 0, 0], ["Pd", "1c", 0.5, 0.5, 0], ["Pd", "2e", 0, 0.5, 0.5], ["Pd", "2h", 0.5, 0.5, 0.3304], ["Pd", "4i", 0, 0.5, 0.1617], ["Ag", "2g", 0, 0, 0.3317]], "relaxed_in": "r²SCAN", "starting_structure": "a calculated one from the Alexandria database"}, "ground_state": {"method": "r²SCAN", "program": "our DFT code", "energy_above_hull_meV_per_atom": 12, "magnetic_order": "ferromagnetic"}, "notes_on_the_results": {"notes": ["By Löwdin's projections, Mn's d orbitals hold 5.42 electrons, and dxy + dx²−y² − (dxz + dyz)/2 − dz² is −0.01, with z along the axis of Vzz. These counts move charge from anions to cations, so they compare only between sites with like neighbours, and to about 0.03 electron. A positive imbalance makes Vzz more positive, but uneven p orbitals, which aren't counted, often outweigh it.", "The gradient at Pd1, Pd2, Pd3 and Pd4 is what is left of large parts that cancel. In our repeats of gradients over 0.3 × 10²¹ V/m² that passed our other checks, our DFT code's and VASP's sizes differed by over a quarter at 3 of 36 sites of Pd and 12 of 55 of Pt.", "At Pd1, Pd2, Pd3, Pd4 and Ag, a coarser mesh of k-points may change the gradient by up to a quarter, or by 0.04 × 10²¹ V/m² where it is small.", "Where the asymmetry is near 1, Vzz's sign and axis say little."]}, "run_times": {"this_property": ["Our DFT code, r²SCAN single point with electric field gradients, 2 runs (12 atoms, spin-polarised): 32 s (486 k-points) and 56 s (1,014 k-points) on 16 vCPUs (AMD EPYC).", "Our DFT code, r²SCAN single point (12 atoms, 648 k-points, spin-polarised): 45 s on 16 vCPUs (AMD EPYC).", "Together these used 35 vCPU-minutes."]}}